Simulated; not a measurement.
{"formula": "Zn2MnTe3", "space_group": "Cc", "property": "surface energy and band edges", "of": {"face": "(1 1 0)", "terminations": ["Zn, with Te at 0.21 Å and Zn at 1.02 Å beneath it as cut", "Te, with Zn at 0.29 Å and Te at 1.03 Å beneath it as cut"]}, "method": {"name": "r²SCAN+rVV10 on a slab, with HSE06 for the band edges that are marked so", "program": "dft"}, "notes": ["The cut breaks 9.0 Zn–Te (2.64 Å) bonds per nm², for the two new faces together.", "The slab's two sides differ, so its energy and stress are their means, and any pair of numbers is in the order of the terminations.", "The slab is bare and stoichiometric. A learned potential (PET-OMat) chose its cut and starting positions, from which r²SCAN+rVV10 relaxed it, with its middle held.", "The values leave out spin–orbit coupling.", "The remaining notes are on the crystal's structure and ground state.", "Without a U, the gap in r²SCAN+rVV10 of a compound with moments on an open d shell can be several times too narrow.", "With spin–orbit coupling a gap in r²SCAN+rVV10 is usually too narrow, so it needn't be nearer the real one than the gap without.", "r²SCAN+rVV10 can choose the wrong magnetic order, or give one to a crystal that really has none."], "caution": "Some of these results are doubtful; see the notes after them.", "values": {"mean_surface_energy_J_per_m2": null, "ionisation_energy_eV": null, "electron_affinity_eV": null}, "structure": {"cell": {"a": 7.538, "b": 13.063, "c": 7.5, "beta": 109.34}, "sites": [["Zn", "4a", 0, 0.0835, 0], ["Zn", "4a", 0.0001, 0.2474, 0.5004], ["Mn", "4a", 0.0005, 0.4164, 0.9994], ["Te", "4a", 0.1189, 0.0822, 0.3727], ["Te", "4a", 0.1285, 0.2463, 0.8737], ["Te", "4a", 0.1296, 0.4122, 0.3808]], "relaxed_in": "r²SCAN+rVV10", "starting_structure": "a calculated one from the Alexandria database", "slab": {"atoms": 48, "thickness_A": 25.0, "surface_cell": {"a": 7.5, "b": 7.54, "gamma": 99.5}}}, "ground_state": {"method": "r²SCAN+rVV10", "program": "dft", "energy_above_hull_meV_per_atom": 17, "magnetic_order": "antiferromagnetic"}, "notes_on_the_results": {"notes": ["The slab, or the cell that it's set against, may not have kept the crystal's state of spins and orbitals, since the slab has under a quarter of that cell's gap. So its figures are unreliable, and none is given as a value.", "The remaining notes are on the crystal's structure and ground state.", "The ground state's band edges weren't searched for again with spin–orbit coupling, so its gap with that may be too wide."], "on_the_method": {"known_error": "None applies, since it gives no value."}}, "run_times": {"this_property": ["The learned potential PET-OMat, first guess at the structure, which DFT may not use (24 atoms): 8 s on 4 vCPUs (AMD EPYC).", "The learned potential PET-OMat, screening and relaxations of candidate slabs, 5 runs: from 8 s (at most 96 atoms) to 3.5 min (at most 96 atoms, 12 faces) on 16 vCPUs, summing to 6.3 min.", "r²SCAN+rVV10 single point, 20 runs (spin-polarised): from 21 s (24 atoms, 18 k-points) to 18 min (48 atoms, 64 k-points, cell with vacuum) on 16 vCPUs, summing to 92 min.", "r²SCAN+rVV10 single point, 4 runs (spin-polarised): from 5.3 min (48 atoms, 192 k-points) to 45 min (96 atoms, 32 k-points, cell with vacuum) on 32 vCPUs (Intel Xeon), summing to 66 min.", "r²SCAN+rVV10 relaxation in a fixed cell, 7 runs (spin-polarised, cell with vacuum): from 63 s (48 atoms, 6 k-points, 4 steps) to 9.9 min (48 atoms, 25 k-points, 5 steps) on 16 vCPUs (Intel Xeon), summing to 34 min.", "r²SCAN+rVV10 relaxation in a fixed cell, 2 runs (3 k-points, spin-polarised, cell with vacuum, 4 steps): 3.6 min (120 atoms) and 14 min (192 atoms) on 32 vCPUs (Intel Xeon).", "r²SCAN+rVV10 single point with band energies, 3 runs (spin-polarised): from 26 s (24 atoms, 12 k-points, bands at 1 k-point) to 15 min (72 atoms, 6 k-points, bands at 17 k-points, cell with vacuum) on 16 vCPUs (Intel Xeon), summing to 25 min.", "r²SCAN+rVV10 single point with band energies (192 atoms, 3 k-points, bands at 11 k-points, spin-polarised, cell with vacuum): 25 min on 32 vCPUs (Intel Xeon).", "HSE06 single point with band energies (24 atoms, 12 k-points, bands at 7 k-points, spin-polarised): 2.1 min on 32 vCPUs (Intel Xeon).", "HSE06 single point, 3 runs (spin-polarised, cell with vacuum): from 2.8 min to 4.7 min (both of those: 48 atoms, 2 k-points) on 16 vCPUs (Intel Xeon), summing to 12 min.", "Together these used 104 vCPU-hours.", "These runs were for 5 cuts of its faces together."]}}